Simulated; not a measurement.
{"formula": "Na2AcIrO6", "space_group": "P2_1/c", "property": "magnetic ground state among collinear orders", "method": {"name": "r²SCAN", "program": "The DFT code, and the DFT code for spin–orbit coupling, in r²SCAN's locally collinear form", "known_error": "On insulators without a U in our tests, it told rightly whether a magnet has a net moment or is an antiferromagnet in 124 of 135, missed measured ordered moments by 0.4 μB on average, and gave an order to 9 of 22 that really have none."}, "notes": ["The moments are spins alone, and a site's is that within a sphere whose radius is about 0.4 of its atom's shortest bond. That holds only a third to three quarters of a 4d or 5d ion's spin.", "A label such as O1 counts that element's sites, in the structure's order.", "The values with spin–orbit coupling rest on a further run, with no atom moved and the spins started along c. All the others leave it out.", "The ground state's two gaps alone don't show whether spin–orbit coupling has inverted the bands.", "The magnetic orders were compared without spin–orbit coupling, which is strong on Ir, and can change which is lowest."], "caution": "Some of these results are doubtful; see the notes after them.", "structure": {"cell": {"a": 5.641, "b": 6.024, "c": 9.907, "beta": 124.62}, "sites": [["Na", "4e", 0.2213, 0.0415, 0.7317], ["Ac", "2a", 0, 0, 0], ["Ir", "2d", 0.5, 0, 0.5], ["O", "4e", 0.1836, 0.1629, 0.4599], ["O", "4e", 0.2556, 0.7411, 0.4114], ["O", "4e", 0.4042, 0.0784, 0.2893]], "relaxed_in": "r²SCAN", "starting_structure": "a calculated one from the Alexandria database"}, "values": {"magnetic_order": "antiferromagnetic", "kind_of_order_is_decided_in_this_method": true, "net_moment_μB_per_formula_unit": 0.0, "site_moments_μB": {"Ir": [0.71, -0.71], "O1": [0.09, -0.09], "O2": [0.12, -0.12], "O3": [0.1, -0.1]}, "with_spin_orbit": {"sizes_of_spin_moments_μB": {"Ir": 0.63}}, "without_it_on_the_same_k_points": {"sizes_of_spin_moments_μB": {"Ir": 0.72}}, "list_of_orders": [{"order": "the ground state's order (spins opposed in all of the Ir–Ir pairs at 5.63 Å, half at 5.81 Å and none at 6.02 Å)", "energy_meV_per_magnetic_atom": -23}, {"order": "spins opposed in none of the Ir–Ir pairs at 5.63 Å, half at 5.81 Å and all at 6.02 Å", "energy_meV_per_magnetic_atom": -10.8}, {"order": "spins opposed in none of the Ir–Ir pairs at 5.63 Å, all at 5.81 Å and none at 6.02 Å", "energy_meV_per_magnetic_atom": -5.6}, {"order": "spins opposed in none of the Ir–Ir pairs at 5.63 Å, half at 5.81 Å and none at 6.02 Å", "energy_meV_per_magnetic_atom": -5.1}, {"order": "parallel spins", "energy_meV_per_magnetic_atom": 0}]}, "ground_state": {"method": "r²SCAN", "program": "The DFT code, and the DFT code for spin–orbit coupling, in r²SCAN's locally collinear form", "energy_above_hull_meV_per_atom": 110}, "notes_on_the_results": {"notes": ["By their coarse meshes of k-points, the list's energies can be several meV off.", "Spins are opposed in all of the Ir–Ir pairs at 5.64 Å and in half at 5.80 Å. The spins form alternating (1 0 −2) layers, 4.6 Å apart.", "This is the lowest state found from nine collinear starts. The list's distances and energies, per Ir, are from rougher runs with fewer k-points, on the structure relaxed from parallel spins. With the two compared states relaxed and with the full k-points, this state lies 28 meV per Ir below parallel spins. The list leaves out further states, from −16.6 up.", "Without a U, the gap in r²SCAN of a compound with moments on an open d shell can be several times too narrow.", "The two runs' gaps are 0.10 eV with the coupling and 0.05 eV without it. The spins' common axis was held where it started, and another may be lower in energy.", "With spin–orbit coupling, Ir's spin density can point many ways within each atom, and r²SCAN has no unique form for that. The run with it takes the locally collinear form, which follows the spin's direction at each point. The gap and Ir's spin can depend strongly on that choice, and on the code. The projected form, which is the DFT code's default and takes only the spin along one axis, tends to give narrower gaps, and the multicollinear form wider ones. None is known to be the most accurate.", "The integral of the spin density's size, whatever its direction, is 1.76 μB per formula unit with the coupling and 1.91 without it."]}}